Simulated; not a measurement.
{"step": "CH3OH* → CH2OH* + H*", "covered_by": "CO*, 12 in the cell, or 8.9 a nm²", "face": "Ru(10-15)", "about": "Part of a network of reactions for the thermal atomic layer deposition of Ru on itself. The slab was cut from the crystal at rev-vdW-DF2's lattice (a = 2.711, c = 4.276 Å), and is 7.2 Å thick, with its lowest 50% of atoms held. It has narrow (0001) terraces, between steps of both close-packed sorts. In rev-vdW-DF2's tests of this slab with Cl, CO and an adatom, a finer k-mesh than the energies' moved an energy of adsorption by up to 0.01 eV (0.6%), a wider cell (where the site was the same) by 0.01 eV (0.6%), and more held layers by 0.13 eV (7.0%), where the percentages are of those energies' mean size.", "method": "Plane-wave PAW DFT in our DFT code. rev-vdW-DF2 made the structures and vibrations, from starts that learned potentials proposed, and r²SCAN+rVV10, optB88-vdW and RPBE are single points on those structures. optB88-vdW is close kin to rev-vdW-DF2, so their agreement shows little. RPBE has no dispersion, so it binds large fragments too weakly, to the slab and to each other. A star marks what is adsorbed. Energies are electronic, with no zero-point energy unless they say so. PET-MAD ran with D3 dispersion. The slab is Ru80, with its lowest 40 atoms held, in a cell of 1.35 nm² by 25 Å, with a dipole correction. Its k-mesh is 2×2 shifted for structures and 3×3 for energies, which are extrapolated from a Gaussian smearing of 0.2 eV. Each energy had a search for lower electronic states. rev-vdW-DF2's also tested for a magnet, and the other methods have spin only where it found one. In a bond or a structure the slab's atoms are marked (s) and the layer's (l), and z is from the slab's highest atom under the layer alone. Atoms count as bonded within 1.22 times the sum of their covalent radii plus 0.1 Å, and hollows of different stacking aren't told apart. Wavenumbers are with the slab held still, so by the reduced mass the stretch of a bond to one of its atoms is too low, by up to about half where that atom is much the lighter. The layer is held still too, so the stretch of a heavy atom's bond to one of its light atoms can be several times too low. The layer's copies are spectators, and whatever the equation names is added to them. Every structure has that same count, which stay whole on the slab but are arranged anew, and its energy is taken against the layer alone, as its own search arranged it, which needn't be the lowest way. What is added can squeeze the spectators into the rest of a small cell, which can cost more than on a wide face at this coverage. Only a metal atom that is added, bare or in a complex, may bond to spectators, and not if one of its ligands is their like. Any other bond to one counts as another species, and so as another step. Whether such a layer would form, or last at a process's temperature, isn't tested here. Each reactant and product is at its lowest found, in a cell of its own with the whole layer.", "the_layer_alone_in_rev-vdW-DF2": {"copies_by_their_bonds": {"C to 2 Ru": 8, "C to 1 Ru": 4}}, "search": "The learned potential PET-MAD began 18 scans and 40 guesses with the bonds half made, tried tops in 112 further arrangements of the spectators, and refined the lowest. DFT tried 3 of its lowest paths, and a lower one may exist. Moves between sites, of the spectators too, are taken to be faster than the step.", "known_errors": ["Against 15 barriers of small molecules on Ru, Rh, Ir and NiAl, derived from measurements (three are those of functionals that match molecular beams, one of them RPBE), the mean absolute error was 0.41 eV (46% of the mean size) in rev-vdW-DF2, 0.50 (55%) in r²SCAN+rVV10, 0.35 (39%) in optB88-vdW and 0.16 (18%) in RPBE. On average rev-vdW-DF2 put the 7 from the gas 0.56 eV (77%) too low, the 5 splittings on the surface 0.29 eV (31%) too low and the 3 recombinations 0.28 eV (22%) too high. In rev-vdW-DF2, 29 differences between them of over 0.2 eV (0.87 on average) were 58% off, and 86% had the right sign. So rev-vdW-DF2 missed our pass mark (0.2 eV and 25%, with differences under 50% off and 85% right in sign). RPBE met it. Trends between faces are barely tested. No measured case had a halogen, a precursor or a large ligand, or was on Mo or a silicide.", "That check is of clean faces. Among spectators only two values were checked, water's binding among O on Ru and CO's barrier to burning among O on Rh (with 0.44 of a layer, against the measured 0.5), and the mean absolute error was 0.18 eV (20% of the mean size) in rev-vdW-DF2, 0.33 (37%) in r²SCAN+rVV10, 0.18 (21%) in optB88-vdW and 0.27 (30%) in RPBE. These are too few for a pass.", "A lower arrangement may exist. A fragment that is no step's reactant has seldom had such a start.", "Of 161 random states and tops on covered faces, a search twice as long from another seed found one lower by over 0.1 eV for 29 (18%), by 1.12 eV at most, and only a higher one for 25. It found one for 1 of the 2 that had none.", "In 14 random cases with no spin in the narrower cells, VASP's r²SCAN+rVV10 gave the saddles' heights over their two ends within 0.008 eV of this program's on average (1.0% of their mean size), and 0.04 eV at worst."], "outcome": "The top is a saddle that was converged on DFT's forces, with a negative curvature along its mode. DFT relaxations from its two sides gave the structures before and after it. Those could stop at 0.05 eV/Å, so either may be a shelf and no true minimum.", "top_above_the_reactants_eV": {"covered": {"rev-vdW-DF2": 0.79, "r²SCAN+rVV10": 0.74, "optB88-vdW": 0.92, "RPBE": 0.97, "range": "0.23 eV, 27% of their mean size (0.18 eV without RPBE)"}, "clean": {"rev-vdW-DF2": 0.41, "r²SCAN+rVV10": 0.39, "optB88-vdW": 0.52, "RPBE": 0.63}}, "top_above_the_free_molecule_eV": {"covered": {"rev-vdW-DF2": -0.17, "r²SCAN+rVV10": -0.49, "optB88-vdW": -0.03, "RPBE": 1.24, "range": "1.73 eV, 359% of their mean size (0.46 eV without RPBE)", "signs": "differ, but only by RPBE's"}, "clean": {"rev-vdW-DF2": -0.61, "r²SCAN+rVV10": -0.81, "optB88-vdW": -0.52, "RPBE": 0.23}}, "top_above_the_products_eV": {"covered": {"rev-vdW-DF2": 0.62, "r²SCAN+rVV10": 0.64, "optB88-vdW": 0.47, "RPBE": 0.28, "range": "0.36 eV, 72% of their mean size (0.17 eV without RPBE)"}, "clean": {"rev-vdW-DF2": 0.85, "r²SCAN+rVV10": 0.91, "optB88-vdW": 0.9, "RPBE": 0.89}}, "reaction_energy_eV": {"covered": {"rev-vdW-DF2": 0.17, "r²SCAN+rVV10": 0.1, "optB88-vdW": 0.45, "RPBE": 0.69, "range": "0.59 eV, 167% of their mean size (0.35 eV without RPBE)", "signs": "agree"}, "clean": {"rev-vdW-DF2": -0.44, "r²SCAN+rVV10": -0.52, "optB88-vdW": -0.37, "RPBE": -0.26}}, "rise_of_the_top_from_the_clean_face_eV": {"rev-vdW-DF2": 0.44, "r²SCAN+rVV10": 0.32, "optB88-vdW": 0.49, "RPBE": 1.01, "range": "0.69 eV, 122% of their mean size (0.17 eV without RPBE)", "signs": "agree"}, "rates": {"about": "By transition-state theory, at kT/h over the highest in free energy of the top and the two sides, with no tunnelling, diffusion or count of equivalent paths. Where two fragments meet, a constant is per site, and is to be multiplied by both coverages. The adsorbate's atoms vibrate harmonically on a rigid slab, with imaginary modes and those under 50 cm⁻¹ raised to that, which understates the entropy of what is loosely bound. They leave out the layer's own vibrations and the entropy of its arrangements.", "°C": [200, 300, 400], "forward": {"rev-vdW-DF2_zero_point_change_to_the_top_eV": -0.18, "rev-vdW-DF2_prefactor_over_the_top_at_300_°C_per_s": "2.9e+12", "log10_rate_constant_per_s": {"rev-vdW-DF2": [5.9, 7.1, 7.9], "r²SCAN+rVV10": [6.5, 7.5, 8.3], "optB88-vdW": [4.5, 5.9, 7.0], "RPBE": [4.0, 5.5, 6.6], "range": [2.5, 2.0, 1.7], "range_without_RPBE": [2.0, 1.6, 1.3]}}, "backward": {"rev-vdW-DF2_zero_point_change_to_the_top_eV": -0.01, "rev-vdW-DF2_prefactor_over_the_top_at_300_°C_per_s": "6.1e+12", "log10_rate_constant_per_s": {"rev-vdW-DF2": [6.3, 7.5, 8.3], "r²SCAN+rVV10": [6.1, 7.3, 8.2], "optB88-vdW": [7.9, 8.7, 9.4], "RPBE": [9.9, 10.4, 10.8], "range": [3.8, 3.1, 2.6], "range_without_RPBE": [1.8, 1.4, 1.2]}}, "from_the_gas": {"about": "Of an ideal gas that is trapped at every collision, and then either leaves or takes this step, on 15 sites a nm². It assumes a free way to where the path begins, which may be a ready hole in the layer, so the real chance may be orders of magnitude lower.", "collisions_per_site_and_s_at_10_Pa": [14000.0, 13000.0, 12000.0], "log10_chance_per_collision_if_the_way_in_is_free": {"rev-vdW-DF2": [-2.2, -2.5, -2.8], "r²SCAN+rVV10": [0.0, -0.2, -0.5], "optB88-vdW": [-3.7, -3.8, -3.8], "RPBE": [-17.1, -14.9, -13.3], "range": [17.1, 14.7, 12.8], "range_without_RPBE": [3.7, 3.6, 3.3]}}}, "in_rev-vdW-DF2": {"apart": {"CH3OH*": "O to 2 Ru", "CH2OH*": "C to 1 Ru; O to 1 Ru", "H*": "H to 3 Ru"}, "along_the_path": {"before": {"eV_against_the_top_on_the_structures_mesh": -0.41, "parting_C1–H2_Å": 1.12, "bonded": "O to 1 Ru"}, "top": {"eV_against_the_top_on_the_structures_mesh": 0.0, "parting_C1–H2_Å": 1.49, "bonded": "C to 1 Ru; H to 1 Ru; O to 1 Ru"}, "after": {"eV_against_the_top_on_the_structures_mesh": -0.41, "parting_C1–H2_Å": 2.32, "bonded": "C to 1 Ru; H to 2 Ru; O to 1 Ru"}}, "at_the_top": {"bonds_to_the_slab_Å": {"C1–Ru(s)": [2.23], "H2–Ru(s)": [1.74], "O5–Ru(s)": [2.17]}, "own_bonds_Å": {"C1–H3": 1.11, "C1–H4": 1.1, "C1–O5": 1.41, "O5–H6": 0.99}, "bader_charge_e": 0.04, "bader_charges_e": {"C1": 0.32, "H2": -0.02, "H3": 0.09, "H4": 0.11, "O5": -1.08, "H6": 0.62}, "work_function_eV": {"the_layer_alone": 6.73, "with_it": 6.23}, "wavenumbers_cm-1": "903i 139 204 226 334 393 653 704 736 986 1131 1176 1322 1387 1605 2901 3025 3291", "to_the_nearest_spectators_Å": ["H6–O(l) 1.79", "H4–O(l) 2.35", "O5–C(l) 2.92"], "structure_Å": "C1 0.00 0.00 1.70; H2 -0.64 0.36 0.41; H3 0.84 0.52 2.21; H4 -0.94 0.24 2.22; O5 0.26 -1.39 1.69; H6 -0.53 -1.93 1.94; Ru(s) 0.94 0.81 -0.14; Ru(s) 1.21 -1.88 -0.20; O(l) -1.88 -3.11 1.98; O(l) -2.72 1.77 2.13; C(l) 1.34 -4.10 1.69"}}, "notes": ["In RPBE the reactant lies above the free molecule at this structure, so barriers and rates from that state mean little there."], "doubts": ["The barrier to getting through the layer from the gas has no estimate here, and may be what limits this step."], "run_times": ["a search for a fragment's layers with the learned potential PET-MAD (136 atoms): 5,752 s on 16 vCPUs (AMD EPYC).", "anneals by molecular dynamics, and relaxations with a learned potential, and not DFT (104 atoms): 30 s on one shared H100.", "relaxations with a learned potential, and not DFT (104 atoms): 5 s on one shared H100.", "rev-vdW-DF2 relaxation of a slab in our DFT code, 5 runs (104 atoms): 330 to 912 s each on 16 vCPUs (AMD EPYC, Intel Xeon).", "rev-vdW-DF2 single point on a slab in our DFT code, with a search for lower electronic states, 3 runs (104 to 110 atoms): 109 to 1,610 s each on 16 vCPUs (AMD EPYC, Intel Xeon).", "a search for a fragment's poses with the learned potential PET-MAD (86 atoms): 232 s on 16 vCPUs (AMD EPYC).", "a search for a step's saddles with the learned potential PET-MAD, 2 runs (86 to 110 atoms): 719 to 1,942 s each on 16 vCPUs (AMD EPYC, Intel Xeon).", "a search for a fragment's poses among spectators with the learned potential PET-MAD (110 atoms): 612 s on 16 vCPUs (Intel Xeon).", "rev-vdW-DF2 search for a saddle and its ends in our DFT code, with the learned potential PET-MAD choosing the steps (110 atoms): 1,523 s on 16 vCPUs (Intel Xeon).", "r²SCAN+rVV10 single point on a slab in our DFT code, with a search for lower electronic states, 2 runs (104 to 110 atoms): 351 to 785 s each on 16 vCPUs (AMD EPYC, Intel Xeon).", "optB88-vdW single point on a slab in our DFT code, with a search for lower electronic states, 2 runs (104 to 110 atoms): 145 to 203 s each on 16 vCPUs (AMD EPYC, Intel Xeon).", "RPBE single point on a slab in our DFT code, with a search for lower electronic states, 2 runs (104 to 110 atoms): 69 to 195 s each on 16 vCPUs (AMD EPYC, Intel Xeon).", "rev-vdW-DF2 force constants of an adsorbate by finite differences in our DFT code (110 atoms): 1,051 s on 16 vCPUs (Intel Xeon)."]}